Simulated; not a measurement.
{"formula": "InGa", "space_group": "C2/m", "property": "orbital make-up of the electronic states", "method": {"name": "r²SCAN, with Löwdin's projections of the states", "program": "our DFT code", "known_error": "In our tests on 61 crystals, our DFT code and VASP agreed within 0.05 eV on a centre and 1 point on a share nine times in ten, but another choice of orbitals often changes a share by 10 to 60% of itself, and typically moves a centre by 0.1 eV, or by 0.3 for an early metal's d and 0.7 for a metal's p."}, "notes": ["Our DFT code projects the states on free atoms' orbitals, made orthogonal by Löwdin's method, and our own script averages over energy, so counts and shares are approximate.", "A shell's centre is the mean energy of the middle 80% of its filled states, over all its element's atoms, and its marks are the means around their 10% and 90% points. Its count includes its share of the bonds, so a formally empty shell has one too.", "Energies are from the Fermi level, and states are counted down to −17 eV. A shell may have gaps between its marks, so its centre is a mean and needn't be a level. Weight in a distant band can pull a mark far out, and the centre too.", "Densities of states are of both spins, and are converged to about 5%, except beside narrow peaks and in dips. Those at the Fermi level are averaged over about 0.1 eV, so beside a steep edge they take in its tail.", "The rest of the states lies in shells that aren't named, such as most elements' outer s, or in no orbital, as between the atoms.", "These states are calculated without spin–orbit coupling, which would split In 5p."], "caution": "The crystal's structure or ground state is in some doubt; see the notes after the results.", "values": {"filled_shells": {"In 5s": {"electrons_per_atom": 1.2, "centre_eV": -4.84, "lower_mark_eV": -8.6, "upper_mark_eV": -1.3}, "In 5p": {"electrons_per_atom": 1.7, "centre_eV": -3.47, "lower_mark_eV": -8.5, "upper_mark_eV": -0.5}, "Ga 4s": {"electrons_per_atom": 1.2, "centre_eV": -5.67, "lower_mark_eV": -9.7, "upper_mark_eV": -1.5}, "Ga 4p": {"electrons_per_atom": 1.9, "centre_eV": -3.68, "lower_mark_eV": -8.3, "upper_mark_eV": -0.6}}, "states_at_the_fermi_level_per_eV_per_atom": 0.4, "mean_states_per_eV_per_atom_in_ranges_from_the_fermi_level": {"−1.5 to 0 eV": 0.43, "−0.3 to 0 eV": 0.42, "0 to 0.3 eV": 0.39, "0 to 1.5 eV": 0.38}, "shares_at_the_fermi_level_percent": {"In 5p": 39, "Ga 4p": 37, "In 5s": 12, "Ga 4s": 10, "the rest": 2}, "states_at_the_fermi_level_per_eV_per_atom_of_its_element": {"In 5s": 0.093, "In 5p": 0.31, "Ga 4s": 0.082, "Ga 4p": 0.3}}, "structure": {"cell": {"a": 6.483, "b": 9.31, "c": 3.02, "beta": 96.77}, "sites": [["In", "4g", 0, 0.2006, 0], ["Ga", "4i", 0.3302, 0, 0.2166]], "relaxed_in": "r²SCAN", "starting_structure": "a calculated one from the Alexandria database"}, "ground_state": {"method": "r²SCAN", "program": "our DFT code", "energy_above_hull_meV_per_atom": 73, "magnetic_order": "none"}, "notes_on_the_results": {"notes": ["Within 1.5 eV of the Fermi level the density of states, per eV and atom and averaged over about 0.1 eV, is highest (0.46) at −1.00 eV. Within 1.5 eV of the Fermi level it is lowest (0.36) at the upper end of that range.", "The remaining notes are on the crystal's structure and ground state.", "The crystal's relaxation moved far from the starting structure."]}, "run_times": {"this_property": ["Our DFT code, r²SCAN single point with density of states (4 atoms, 588 k-points, 3,718-point k-mesh for the density of states): 12 s on 16 vCPUs (AMD EPYC)."]}}